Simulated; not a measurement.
{"formula": "Sr2PdGa3", "space_group": "Pmm2", "property": "Bader charges", "method": {"name": "r²SCAN, with Bader's analysis of the density", "program": "our DFT code", "known_error": "In our tests on over 100 crystals, our DFT code's and VASP's mean charges of an element differed by 0.01 e in the median, and by about 0.3 e at most, in perchlorates, where our DFT code's match a calculation with all the electrons."}, "notes": ["Sites are numbered by element in the order of the structure's list, and are given only where an element's atoms differ by 0.05 e or more.", "A Bader charge is not an oxidation state: in a salt it's usually smaller, and in an alloy it also counts how the atoms share the space.", "Our own script averages the atoms' charges, and gives any maximum of the density on a bond between two like atoms of a non-metal or metalloid to those atoms.", "Electrons between the atoms, as in an electride, count as an atom's unless the density has a maximum there."], "values": {"mean_charges_e": {"Sr": 1.39, "Pd": -1.11, "Ga": -0.56}, "charges_of_unlike_sites_e": {"Ga1": -0.55, "Ga2": -0.39, "Ga3": -0.73}, "mean_basin_volumes_Å3": {"Sr": 20.4, "Pd": 29.9, "Ga": 26.8}}, "structure": {"cell": {"a": 4.607, "b": 4.33, "c": 7.571}, "sites": [["Sr", "1a", 0, 0, 0], ["Sr", "1b", 0, 0.5, 0.4903], ["Pd", "1c", 0.5, 0, 0.3276], ["Ga", "1c", 0.5, 0, 0.6626], ["Ga", "1d", 0.5, 0.5, 0.1596], ["Ga", "1d", 0.5, 0.5, 0.8253]], "relaxed_in": "r²SCAN", "starting_structure": "a calculated one from the Alexandria database"}, "ground_state": {"method": "r²SCAN", "program": "our DFT code", "energy_above_hull_meV_per_atom": 41, "magnetic_order": "none"}, "run_times": {"this_property": ["Our DFT code, r²SCAN single point with Bader charges (6 atoms, 630 k-points): 51 s on 4 vCPUs (Intel Xeon)."]}}